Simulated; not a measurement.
{"step": "Al(EtCp)(CH3)2* → Al(CH3)2* + (EtCp)*", "abbreviations": {"EtCp": "ethylcyclopentadienyl, C7H9"}, "face": "CoAl(110)", "about": "Part of a network of reactions for the thermal atomic layer deposition of CoAl on itself. The slab was cut from the crystal at rev-vdW-DF2's lattice (a = 2.839 Å), and is 6.2 Å thick, with its lowest 50% of atoms held and Al and Co outermost. It's the face that NiAl and RhAl have lowest in rev-vdW-DF2, and its surface energy is 5% above that of CoAl's own lowest, (210), at the middle of the film's range of chemical potentials. In rev-vdW-DF2's tests of this slab with Cl, CO and an adatom, a finer k-mesh than the energies' moved an energy of adsorption by up to 0.02 eV (0.8%), a wider cell (where the site was the same) by 0.006 eV (0.3%), and more held layers by 0.04 eV (1.9%), where the percentages are of those energies' mean size. The clean slab has no moment in rev-vdW-DF2, but r²SCAN+rVV10 has a magnetic state that is 41 meV an atom lower, which isn't used.", "method": "Plane-wave PAW DFT in our DFT code. rev-vdW-DF2 made the structures and vibrations, from starts that learned potentials proposed, and r²SCAN+rVV10, optB88-vdW and RPBE are single points on those structures. optB88-vdW is close kin to rev-vdW-DF2, so their agreement shows little, and RPBE has no dispersion, so it binds large fragments too weakly. A star marks what is adsorbed. Each fragment is alone in its cell on a clean face, where a film that grows is crowded and rough. Energies are electronic, with no zero-point energy unless they say so. The slab is Al56Co56, with its lowest 56 atoms held, in a cell of 1.60 nm² by 25 Å, with a dipole correction. Its k-mesh is 2×2 shifted for structures and 2×2 shifted for energies, which are extrapolated from a Gaussian smearing of 0.2 eV. Each energy had a search for lower electronic states. rev-vdW-DF2's also tested for a magnet, and the other methods have spin only where it found one. Wavenumbers are with the slab held still, so by the reduced mass the stretch of a bond to one of its atoms is too low, by up to about half where that atom is much the lighter. Reactants and products are each at their lowest found, and apart, from runs that aren't among those timed here. Free molecules and solids were relaxed in rev-vdW-DF2 too, in cells and meshes of their own, and each method has one cutoff for them and the slab. Atoms count as bonded within 1.22 times the sum of their covalent radii plus 0.1 Å, and hollows of different stacking aren't told apart.", "search": "The learned potential PET-MAD began 64 scans, and refined the lowest, which it also tried at 24 other places. Another learned potential climbed from 32 copies of the lowest tops. A second search began from a low pose of Al(EtCp)(CH3)2* that DFT had relaxed. DFT tried 1 of the lowest paths, and a lower one may exist. Moves between sites and conformers are taken to be faster than the step. One calculator jumped between all these structures, which is the likely cause of any warning on its trajectory's energy.", "known_errors": ["Against 15 barriers of small molecules on Ru, Rh, Ir and NiAl, derived from measurements (three are those of functionals that match molecular beams, one of them RPBE), the mean absolute error was 0.41 eV (46% of the mean size) in rev-vdW-DF2, 0.50 (55%) in r²SCAN+rVV10, 0.35 (39%) in optB88-vdW and 0.16 (18%) in RPBE. On average rev-vdW-DF2 put the 7 from the gas 0.56 eV (77%) too low, the 5 splittings on the surface 0.29 eV (31%) too low and the 3 recombinations 0.28 eV (22%) too high. In rev-vdW-DF2, 29 differences between them of over 0.2 eV (0.87 on average) were 58% off, and 86% had the right sign. So rev-vdW-DF2 missed our pass mark (0.2 eV and 25%, with differences under 50% off and 85% right in sign). RPBE met it. Trends between faces are barely tested. No measured case had a halogen, a precursor or a large ligand, or was on Mo or a silicide.", "In all 26 whole reactions that were checked against tabulated enthalpies (of metal halides, carbonyls and RuO₄), all four methods put the way from the gaseous precursor to the film too far uphill, by a mean 1.6 to 1.9 eV a molecule (47% to 57% of the mean size). Their spread doesn't show this error, and how it's shared among the steps is unknown.", "A random 162 steps were searched again on PET-MAD alone, about three times as hard and from another seed. In rev-vdW-DF2 its top was over 0.1 eV lower (about 14% of a typical barrier) in 24, and that much higher in 11. Only 10 of the lower ones were converged saddles that lead to the products, and those were at most 0.5 eV lower.", "As a test of the program alone, VASP made r²SCAN+rVV10 single points on the same structures for 1099 steps of smaller fragments without spin. Its barriers differed from our DFT code's by a mean 0.004 eV (0.6% of their mean size), and by at most 0.03."], "outcome": "On the lowest proposed path DFT couldn't converge this step's saddle, so the barrier is only an estimate, which may be too high or too low. The top is no stationary point: DFT relaxed it with its reacting coordinates held where PET-MAD's path was highest, and with springs on any other bond within the adsorbate that was about to part. ", "reaction_energy_eV": {"rev-vdW-DF2": 0.3, "r²SCAN+rVV10": 0.61, "optB88-vdW": 0.15, "RPBE": -0.31, "range": "0.92 eV, 269% of their mean size (0.46 eV without RPBE)", "signs": "differ, but only by RPBE's"}, "in_rev-vdW-DF2": {"apart": {"Al(EtCp)(CH3)2*": "Al to 2 Al and 2 Co; C to 1 Co (×3); C to 1 Al; C to 1 Al and 1 Co (×2)", "Al(CH3)2*": "Al to 2 Al and 2 Co", "(EtCp)*": "C to 1 Co (×2); C to 1 Al and 1 Co"}, "at_the_top": {"bonds_to_the_slab_Å": {"Al1–Co(s)": [2.31, 2.42], "Al1–Al(s)": [2.71, 2.84], "C2–Co(s)": [2.16], "C17–Co(s)": [2.02], "C18–Co(s)": [2.25], "C18–Al(s)": [2.29], "C20–Co(s)": [2.11], "C20–Al(s)": [2.48], "C22–Co(s)": [2.06], "C24–Al(s)": [2.33]}, "own_bonds_Å": {"Al1–C2": 2.23, "Al1–C6": 1.97, "C10–C14": 1.54, "C14–C17": 1.51, "C17–C18": 1.44, "C18–C20": 1.5, "C20–C22": 1.44, "C17–C24": 1.45, "C22–C24": 1.48}, "bader_charge_e": -0.35, "bader_charges_e": {"Al1": 1.83, "C2": -0.54, "C6": -0.71, "C10": 0.03, "C14": 0.07, "C17": -0.09, "C18": -0.36, "C20": -0.23, "C22": -0.15, "C24": -0.34}, "work_function_eV": {"clean": 5.01, "with_it": 4.23}, "d_band_centre_of_the_bonded_atoms_when_clean_eV": -0.72, "moment_of_the_cell_μB": 1.34, "largest_move_of_a_slab_atom_Å": 0.32, "wavenumbers_cm-1": "81i 66 70 80 84 98 122 141 154 159 164 186 206 208 244 249 278 287 345 366 392 537 549 572 611 628 644 676 692 710 747 775 799 804 881 895 931 935 951 1020 1028 1035 1137 1173 1186 1189 1227 1249 1279 1299 1322 1354 1380 1382 1396 1397 1409 1419 1443 1451 2868 2909 2927 2930 2938 2944 2964 2997 3011 3015 3017 3017 3040 3049 3072", "structure_Å": "Al1 0.00 0.00 1.77; C2 -1.70 -1.39 2.15; H3 -1.01 -1.95 2.81; H4 -2.56 -2.08 2.02; H5 -2.13 -0.56 2.76; C6 0.41 0.48 3.64; H7 1.47 0.76 3.73; H8 -0.18 1.37 3.90; H9 0.18 -0.30 4.38; C10 3.93 -2.28 4.51; H11 4.07 -3.35 4.73; H12 4.62 -1.71 5.14; H13 2.90 -2.01 4.79; C14 4.19 -1.99 3.02; H15 4.07 -0.91 2.83; H16 5.24 -2.23 2.77; C17 3.25 -2.77 2.14; C18 3.36 -4.19 1.89; H19 4.22 -4.76 2.24; C20 1.98 -4.80 1.84; H21 1.80 -5.76 2.32; C22 1.04 -3.71 1.93; H23 0.09 -3.81 2.45; C24 1.84 -2.47 2.02; H25 1.49 -1.58 2.57; Al(s) -1.29 1.42 -0.13; Al(s) 1.04 -1.87 -0.09; Co(s) -1.30 -1.10 0.05; Co(s) 1.06 0.57 -0.20; Co(s) 3.37 -2.79 0.12; Al(s) 3.42 -5.28 -0.12; Co(s) 1.08 -4.40 -0.02"}}, "notes": ["Whatever has over nine atoms other than H is in a wider cell than the rest. Each energy is taken against its own cell's clean slab.", "No barrier was sought between the gas and its adsorbed state."], "doubts": ["Some of these results are doubtful; see the notes after them."], "notes_on_the_results": {"doubts": ["Al(EtCp)(CH3)2* has a ring that lies on the slab, and holds its Al by only one carbon, so it's well on the way to splitting.", "The top has a moment, but r²SCAN+rVV10 would make the whole slab a magnet. So that method ran without spin, and its energy includes rev-vdW-DF2's change with spin, of -0.03 eV.", "The top has a moment in RPBE that differs from rev-vdW-DF2's by over 2 μB, so that energy may include the slab's own magnetism."]}, "run_times": ["a search for a fragment's poses with the learned potential PET-MAD (137 atoms): 1,293 s on 16 vCPUs (AMD EPYC).", "a search for a step's saddles with the learned potential PET-MAD, 2 runs (137 atoms): 3,545 to 7,842 s each on 16 vCPUs (AMD EPYC, AMD EPYC 9755).", "rev-vdW-DF2 search for a saddle and its ends in our DFT code, with the learned potential PET-MAD choosing the steps, 2 runs (137 atoms): 4,564 to 9,277 s each on 16 vCPUs (AMD EPYC 9755, Intel Xeon).", "rev-vdW-DF2 relaxation of a slab in our DFT code (112 atoms): 90 s on 16 vCPUs (AMD EPYC).", "rev-vdW-DF2 single point on a slab in our DFT code, with a search for lower electronic states, 4 runs (112 to 137 atoms): 39 to 1,144 s each on 16 vCPUs (AMD EPYC, Intel Xeon).", "r²SCAN+rVV10 single point on a slab in our DFT code, with a search for lower electronic states, 2 runs (112 to 137 atoms): 229 to 353 s each on 16 vCPUs (AMD EPYC, Intel Xeon).", "optB88-vdW single point on a slab in our DFT code, with a search for lower electronic states, 2 runs (112 to 137 atoms): 59 to 1,247 s each on 16 vCPUs (AMD EPYC).", "RPBE single point on a slab in our DFT code, with a search for lower electronic states, 2 runs (112 to 137 atoms): 37 to 1,777 s each on 16 vCPUs (AMD EPYC, Intel Xeon).", "searches for saddles and their ends with a learned potential, and not DFT (137 atoms): 13 s on one shared H100.", "rev-vdW-DF2 relaxation of a held top in our DFT code, with the learned potential PET-MAD choosing the steps (137 atoms): 286 s on 16 vCPUs (AMD EPYC 9755).", "rev-vdW-DF2 force constants of an adsorbate by finite differences in our DFT code, 5 runs (137 atoms): 751 to 1,741 s each on 16 vCPUs (AMD EPYC, Intel Xeon)."]}